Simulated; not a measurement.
{"material": "amorphous SiO₂/largely crystalline HfO₂ with an oxide layer of 75% Na and 25% Ti", "family": "dipole layers between amorphous silica and largely crystalline hafnia", "design": {"dopant": "Ti", "codopant": "Na", "share": 75}, "added_cations_1e14_per_cm2": {"Na": 5.44, "Ti": 1.81}, "method": "Learned potentials made this structure. NEP89 quenched the two films, and PET-MAD relaxed them, and then, with every mass set to 25 u, melted the middle of the stack at 5000 K, held it at 3200 K for 4.5 ps, cooled it to 1400 K in 9 ps and then to 100 K, and relaxed it. r²SCAN at 500 eV (PAW, Γ point, dipole correction) then relaxed it for up to 12 steps, towards 0.12 eV/Å. Atoms tagged 0 stayed where the potentials put them, and those tagged 2 moved as one body. The undoped stacks' and crystalline oxides' values were calculated beforehand in the DFT code, with the same PAW files. A threshold shift is the vacuum step of a blank, which is the same stack with a layer of HfO₂, less this stack's.", "check_against_measurements": "This method missed its check: for six elements, differences between mean shifts were 0.32 V off, where 0.25 was allowed and predicting no change gives 0.44. That supports a large change's direction, and not its size. The other quantities are unchecked. No measured shift was compared for Na. Measured with Ti alone, in other stacks: about +0.25 V for 1 nm of its oxide (Maeng et al., Applied Physics Letters 96, 082905, 2010).", "limits": "There is no silicon channel, gate metal or fixed charge, and the layer was put at the interface by hand. The potentials have no explicit long-range electrostatics. PET-MAD's energies favour large dipoles more than r²SCAN's do, so it probably exaggerates differences between layers. The slab's free faces can set its gap. The melt's height is fixed by an assumed volume for each oxide, which the added thickness mostly repeats.", "note": "This is one small glass. Its step scatters from glass to glass by 0.6 to 1.2 V, depending on the layer, so only the mean of many is a prediction. A state's shares are as the DFT code divides it among the atoms, and another division would give other shares.", "zero_of_the_shifts": "The blank only adds HfO₂ to HfO₂, which should shift nothing, yet its vacuum step lies 0.26 ± 0.05 V from that of the stack with no layer, for an unknown cause. So the zero of these shifts is unsure by about that much, and those from the blank were mostly more negative than the measured ones.", "threshold_shift_of_all_cells_V": {"mean": -1.309, "standard_error": 0.075, "cells": 128, "mean_from_the_stack_with_no_layer": -1.045}, "r2SCAN": {"vacuum_step_hafnia_less_silica_eV": 0.336, "slab_gap_eV": 3.368, "highest_filled_state_shares": {"Si": 0.0, "O": 0.95, "Hf": 0.05, "Na": 0.0, "Ti": 0.0}, "lowest_empty_state_shares": {"Si": 0.22, "O": 0.61, "Hf": 0.05, "Na": 0.06, "Ti": 0.06}, "threshold_shift_V": -2.268, "largest_force_left_eV_per_angstrom": 0.048, "dopants": {"Na": {"effective_coordination_number": 4.54, "oxygen_bond_angstrom": 2.339, "share_of_its_oxygens_on_Si": 0.39, "share_of_its_oxygens_on_Hf": 0.74}, "Ti": {"effective_coordination_number": 3.88, "oxygen_bond_angstrom": 1.84, "share_of_its_oxygens_on_Si": 0.25, "share_of_its_oxygens_on_Hf": 0.75}}, "Si_O_Si_bridges": 44, "oxygens_on_one_Si": 8, "O_O_bonds": 0}, "structure_from_the_learned_potentials": {"cell_angstrom": [10.5, 10.5, 28.0], "elements": "Si O O O O Si Si O O O Si O Si O O Si Si O Si Si O O O O O O O Si O O Si O O O O O O O Si O Si Si O O Si O Si O O O O Si O O O O Si O O O Si O O Si O O Si O O Si Si Si O Hf Hf O O O O O O O O Hf O Hf O O O O O Hf O Hf O Hf O O O O O Hf Hf O O Hf Hf O O O O O Hf Hf O O O O Hf Hf O O O O Hf Hf O O O O Hf Hf O O Hf Hf O Hf Hf O O O Hf O O O Na Ti O Na O O Ti Na Na Na O Na O", "tags": "000001011011011100101010101100101100001101100101011011011110000110100100221222121111112221212121122121112212111222111122122112111222222112212211111111111111111", "positions_angstrom": [[2.89, 8.423, 5.619], [7.888, 6.806, 5.967], [8.286, 2.009, 6.946], [9.665, 8.575, 5.471], [4.387, 8.602, 5.044], [3.225, 3.846, 15.479], [6.776, 9.222, 8.501], [4.155, 3.078, 9.776], [0.32, 4.347, 12.387], [8.072, 8.752, 7.637], [0.23, 9.815, 12.207], [0.183, 5.783, 10.158], [1.938, 3.24, 6.686], [7.573, 9.907, 9.8], [7.4, 5.694, 13.172], [9.193, 6.101, 9.67], [1.843, 8.073, 8.16], [3.144, 2.26, 6.207], [8.183, 8.78, 10.849], [1.388, 6.0, 6.161], [7.065, 3.537, 11.991], [4.971, 0.527, 5.454], [1.699, 9.142, 12.015], [1.742, 9.541, 5.262], [8.25, 5.309, 10.72], [8.966, 5.626, 8.156], [8.837, 7.654, 9.885], [6.974, 5.145, 11.692], [0.643, 9.047, 7.619], [0.4, 2.81, 6.382], [10.45, 1.607, 10.046], [2.182, 4.626, 5.923], [5.702, 5.935, 11.091], [0.034, 0.278, 10.934], [7.006, 9.18, 5.209], [5.868, 2.868, 5.898], [1.496, 6.551, 7.692], [10.315, 5.756, 5.863], [2.477, 7.944, 11.293], [5.915, 8.037, 9.347], [8.16, 8.385, 6.042], [7.619, 2.067, 11.299], [6.456, 1.852, 10.167], [10.125, 0.452, 5.991], [8.85, 5.644, 6.532], [1.426, 2.26, 10.356], [0.329, 9.528, 6.081], [2.127, 8.086, 9.72], [4.987, 1.571, 7.958], [9.093, 2.383, 10.566], [1.825, 6.634, 12.015], [9.874, 1.693, 6.963], [9.326, 8.931, 12.009], [4.114, 7.993, 11.405], [2.157, 7.042, 5.184], [6.873, 8.205, 11.702], [5.584, 7.567, 10.86], [2.426, 4.59, 10.702], [7.647, 1.057, 12.493], [5.635, 9.435, 7.374], [4.702, 1.822, 6.365], [6.578, 3.609, 8.26], [3.113, 8.473, 7.236], [1.148, 5.295, 11.369], [6.765, 9.056, 17.261], [1.97, 3.516, 8.271], [2.537, 3.303, 9.756], [10.328, 1.296, 8.448], [8.047, 4.34, 6.068], [5.547, 2.589, 9.078], [7.188, 3.207, 6.79], [5.518, 9.542, 5.76], [3.484, 2.24, 21.129], [10.484, 0.769, 22.522], [1.83, 7.71, 17.717], [6.98, 2.239, 21.133], [5.229, 4.727, 22.898], [5.235, 7.168, 22.949], [5.208, 8.893, 19.34], [5.236, 9.976, 22.895], [2.032, 2.702, 15.447], [8.829, 8.568, 15.541], [8.433, 1.068, 18.414], [3.61, 10.236, 18.833], [6.538, 1.497, 16.34], [0.015, 4.744, 18.738], [10.481, 4.767, 20.941], [10.478, 7.491, 21.136], [10.489, 10.018, 20.937], [5.393, 0.924, 18.814], [1.736, 9.973, 22.892], [5.201, 7.62, 17.753], [3.481, 4.768, 20.943], [3.44, 5.066, 18.857], [10.482, 2.242, 21.135], [8.506, 7.828, 17.456], [1.949, 9.026, 19.265], [3.482, 7.488, 21.139], [8.73, 4.727, 22.897], [10.455, 8.592, 17.471], [6.986, 7.486, 21.13], [5.152, 2.467, 17.466], [8.453, 2.288, 16.833], [5.281, 6.145, 19.138], [1.736, 1.915, 22.945], [3.485, 0.769, 22.52], [7.098, 5.038, 18.799], [8.728, 7.171, 22.956], [3.616, 8.987, 17.286], [8.702, 3.431, 14.869], [8.722, 3.755, 19.326], [3.488, 10.013, 20.938], [6.982, 6.021, 22.525], [8.73, 3.357, 21.424], [6.907, 3.756, 17.284], [10.386, 3.18, 17.326], [8.917, 6.096, 18.473], [0.706, 5.864, 16.849], [6.981, 0.771, 22.524], [8.732, 8.607, 21.421], [0.974, 0.631, 16.977], [1.73, 4.723, 22.897], [8.736, 9.98, 22.889], [6.822, 6.51, 17.094], [9.15, 4.644, 13.482], [1.731, 8.604, 21.421], [1.495, 8.025, 15.499], [3.254, 1.466, 17.82], [3.536, 6.508, 17.335], [5.23, 1.92, 22.951], [5.231, 3.359, 21.424], [5.235, 8.605, 21.422], [1.726, 7.166, 22.951], [6.983, 10.017, 20.94], [10.477, 6.019, 22.527], [7.047, 10.284, 18.872], [1.746, 3.534, 19.158], [1.733, 3.357, 21.421], [3.479, 6.019, 22.528], [10.014, 6.146, 14.309], [8.73, 1.92, 22.951], [6.983, 4.764, 20.942], [10.45, 9.746, 15.698], [5.148, 3.618, 19.204], [2.616, 5.178, 14.785], [8.452, 8.779, 19.247], [7.239, 10.183, 15.284], [1.149, 6.28, 15.192], [0.256, 10.322, 13.717], [6.388, 4.994, 15.402], [1.679, 6.174, 19.112], [4.712, 3.355, 15.125], [1.614, 2.27, 17.238], [0.168, 2.018, 14.258], [8.341, 7.695, 13.64], [6.398, 2.248, 14.052], [9.2, 0.818, 15.71], [10.37, 10.41, 18.87], [3.42, 3.909, 17.139]]}, "structure_after_r2SCAN": {"cell_angstrom": [10.5, 10.5, 28.0], "elements": "Si O O O O Si Si O O O Si O Si O O Si Si O Si Si O O O O O O O Si O O Si O O O O O O O Si O Si Si O O Si O Si O O O O Si O O O O Si O O O Si O O Si O O Si O O Si Si Si O Hf Hf O O O O O O O O Hf O Hf O O O O O Hf O Hf O Hf O O O O O Hf Hf O O Hf Hf O O O O O Hf Hf O O O O Hf Hf O O O O Hf Hf O O O O Hf Hf O O Hf Hf O Hf Hf O O O Hf O O O Na Ti O Na O O Ti Na Na Na O Na O", "tags": "000001011011011100101010101100101100001101100101011011011110000110100100221222121111112221212121122121112212111222111122122112111222222112212211111111111111111", "positions_angstrom": [[2.89, 8.423, 5.619], [7.888, 6.806, 5.967], [8.286, 2.009, 6.946], [9.665, 8.575, 5.471], [4.387, 8.602, 5.044], [3.413, 4.647, 15.371], [6.776, 9.222, 8.501], [4.147, 3.038, 9.779], [0.451, 4.533, 12.386], [8.072, 8.752, 7.637], [0.269, 9.982, 12.15], [0.25, 5.863, 10.108], [1.938, 3.24, 6.686], [7.591, 9.948, 9.759], [7.484, 5.894, 13.107], [9.239, 6.154, 9.66], [1.843, 8.073, 8.16], [3.144, 2.26, 6.207], [8.23, 8.869, 10.84], [1.388, 6.0, 6.161], [6.932, 3.651, 11.878], [4.971, 0.527, 5.454], [1.708, 9.216, 12.052], [1.742, 9.541, 5.262], [8.33, 5.356, 10.73], [8.966, 5.626, 8.156], [8.89, 7.707, 9.913], [7.021, 5.249, 11.684], [0.643, 9.047, 7.619], [0.4, 2.81, 6.382], [10.43, 1.646, 10.037], [2.182, 4.626, 5.923], [5.744, 6.048, 11.092], [0.119, 0.23, 10.737], [7.006, 9.18, 5.209], [5.868, 2.868, 5.898], [1.496, 6.551, 7.692], [10.315, 5.756, 5.863], [2.53, 8.08, 11.278], [5.935, 8.055, 9.339], [8.16, 8.385, 6.042], [7.566, 2.159, 11.352], [6.468, 1.841, 10.167], [10.125, 0.452, 5.991], [8.85, 5.644, 6.532], [1.371, 2.368, 10.385], [0.329, 9.528, 6.081], [2.16, 8.183, 9.705], [4.987, 1.571, 7.958], [9.074, 2.368, 10.622], [1.949, 6.728, 11.935], [9.874, 1.693, 6.963], [9.336, 9.113, 12.021], [4.163, 8.163, 11.391], [2.157, 7.042, 5.184], [6.904, 8.333, 11.689], [5.622, 7.667, 10.876], [2.5, 4.664, 10.629], [7.523, 1.232, 12.61], [5.635, 9.435, 7.374], [4.702, 1.822, 6.365], [6.578, 3.609, 8.26], [3.113, 8.473, 7.236], [1.258, 5.413, 11.303], [6.967, 9.862, 17.133], [1.97, 3.516, 8.271], [2.541, 3.326, 9.758], [10.328, 1.296, 8.448], [8.047, 4.34, 6.068], [5.554, 2.579, 9.09], [7.188, 3.207, 6.79], [5.518, 9.542, 5.76], [3.684, 3.139, 21.014], [10.683, 1.669, 22.407], [2.038, 8.558, 17.614], [7.179, 3.139, 21.019], [5.428, 5.626, 22.784], [5.434, 8.068, 22.835], [5.411, 9.747, 19.215], [5.435, 10.876, 22.78], [2.21, 3.519, 15.292], [9.005, 9.24, 15.404], [8.651, 1.859, 18.323], [3.816, 11.074, 18.721], [6.727, 2.262, 16.226], [0.209, 5.546, 18.636], [10.68, 5.667, 20.827], [10.678, 8.39, 21.022], [10.688, 10.918, 20.823], [5.591, 1.77, 18.693], [1.936, 10.873, 22.778], [5.399, 8.442, 17.635], [3.681, 5.668, 20.828], [3.62, 5.908, 18.74], [10.681, 3.142, 21.021], [8.688, 8.623, 17.363], [2.135, 9.904, 19.133], [3.681, 8.388, 21.024], [8.929, 5.626, 22.783], [10.638, 9.379, 17.346], [7.186, 8.386, 21.016], [5.35, 3.284, 17.365], [8.639, 3.012, 16.716], [5.486, 7.002, 19.023], [1.935, 2.815, 22.83], [3.684, 1.669, 22.405], [7.285, 5.846, 18.672], [8.927, 8.071, 22.842], [3.814, 9.818, 17.176], [9.041, 4.085, 14.852], [8.917, 4.6, 19.213], [3.687, 10.913, 20.824], [7.182, 6.92, 22.411], [8.93, 4.256, 21.309], [7.129, 4.523, 17.17], [10.6, 3.893, 17.278], [9.109, 6.903, 18.337], [0.876, 6.592, 16.721], [7.18, 1.671, 22.41], [8.931, 9.506, 21.307], [1.216, 1.37, 16.714], [1.929, 5.623, 22.783], [8.935, 10.879, 22.775], [7.001, 7.294, 16.944], [9.4, 5.24, 13.45], [1.931, 9.504, 21.307], [1.687, 8.781, 15.374], [3.43, 2.295, 17.713], [3.722, 7.333, 17.22], [5.429, 2.82, 22.837], [5.43, 4.258, 21.309], [5.434, 9.504, 21.308], [1.925, 8.065, 22.836], [7.182, 10.916, 20.826], [10.677, 6.919, 22.412], [7.235, 11.097, 18.749], [1.966, 4.435, 19.077], [1.932, 4.257, 21.307], [3.678, 6.918, 22.414], [10.236, 6.82, 14.108], [8.929, 2.819, 22.836], [7.182, 5.664, 20.828], [10.601, 10.428, 15.55], [5.358, 4.481, 19.068], [2.841, 5.992, 14.672], [8.65, 9.615, 19.128], [7.463, 10.941, 15.041], [1.338, 7.036, 15.093], [0.334, 10.805, 13.502], [6.518, 5.69, 15.326], [1.862, 7.045, 18.975], [4.877, 4.115, 14.995], [1.784, 3.009, 17.059], [0.49, 2.601, 14.035], [8.186, 8.146, 13.75], [6.292, 2.756, 13.993], [9.391, 1.512, 15.59], [10.586, 11.218, 18.726], [3.628, 4.73, 17.014]]}, "run_times": ["melt and quench of 2 cells with the learned potential PET-MAD, 64 runs (159 atoms): 2,550 to 6,234 s each on 4 vCPUs (AMD EPYC, Intel Xeon).", "r²SCAN relaxation, 128 runs (159 atoms): 99 to 938 s each on 16 vCPUs (AMD EPYC, Intel Xeon).", "HSE06 single point, 4 runs (159 atoms): 542 to 815 s each on 16 vCPUs (AMD EPYC, Intel Xeon)."]}